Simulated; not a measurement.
{"formula": "UTcNi2", "space_group": "P4/mmm", "property": "relaxed structure and formation energy", "method": {"name": "r²SCAN", "program": "dft", "known_error": "On compounds of Pa to Cm in our tests, with or without rVV10, it missed over 50 measured formation enthalpies by 0.07 to 0.08 eV per atom and 147 volumes by 2.2% on average. Its competing phases and elements may have used any of our builds. Put on one zero, their energies agreed within 0.13 meV per atom in nine of ten, but about one magnetic run in fifty ended in another state."}, "notes": ["A learned potential took the relaxation's first steps, and DFT finished it. No distortion of lower symmetry was looked for, except any that an order of spins or orbitals brings, so the crystal may be unstable against one.", "The values with spin–orbit coupling rest on a further run, with no atom moved. All the others leave it out. With Pa to Cm we haven't tested the coupling's effect on the formation energy against measurement, and it can differ much between functionals and between programs.", "The hull is built from a list of measured and predicted phases of these elements, in the same method. Most of those were relaxed by a learned potential and then loosely by DFT, which in a few left the potential's cell as it was.", "In our tests the cohesive energies of 22 transition metals missed by 0.4 eV per atom on average, and a compound carries its elements' errors in proportion.", "In our tests the cohesive energies of Th to Cm missed by up to 1 eV per atom.", "The density takes Tc's mass number as 98.", "The states at the Fermi level are averaged over about 0.1 eV.", "Our list of phases has no other structure of this formula, so none was compared.", "DFT can miss strong correlation in the 5f bands of uranium, so the real states at the Fermi level may be quite different."], "structure": {"cell": {"a": 3.778, "c": 3.988}, "sites": [["U", "1a", 0, 0, 0], ["Tc", "1c", 0.5, 0.5, 0], ["Ni", "2e", 0, 0.5, 0.5]], "relaxed_in": "r²SCAN", "before_relaxation": {"source": "a calculated one from the Alexandria database", "space_group": "P4/mmm", "cell": {"a": 3.818, "c": 4.017}, "sites": [["U", "1a", 0, 0, 0], ["Tc", "1c", 0.5, 0.5, 0], ["Ni", "2e", 0, 0.5, 0.5]]}}, "values": {"formation_energy_eV_per_atom": -0.233, "energy_above_hull_meV_per_atom": 0, "cohesive_energy_eV_per_atom": 5.49, "band_gap_eV": 0.0, "states_at_fermi_level_per_eV_per_atom": 0.89, "unenhanced_sommerfeld_coefficient_mJ_per_K2_per_mol_of_atoms": 2.1, "density_g_per_cm3": 13.23, "volume_Å3_per_atom": 14.23, "magnetic_order": "none", "formation_energy_with_spin_orbit_eV_per_atom": -0.278, "band_gap_with_spin_orbit_eV": 0.0, "states_at_fermi_level_with_spin_orbit_per_eV_per_atom": 1.01, "dimensions_of_bonding": 3, "is_polar": false, "nearest_neighbours_Å": {"Ni–Ni": 2.67, "U–Tc": 2.67}, "neighbours": {"U": "4 Tc at 2.67 Å and 8 Ni at 2.75 Å [cuboctahedron]", "Tc": "4 U at 2.67 Å and 8 Ni at 2.75 Å [cuboctahedron]", "Ni": "4 Ni at 2.67 Å, 4 U at 2.75 Å and 4 Tc at 2.75 Å [cuboctahedron]"}, "shortest_distances_of_other_pairs_Å": {"U–U": 3.78, "Tc–Tc": 3.78}, "lowest_mixture_of_other_formulas": [{"formula": "UNi", "space_group": "Fd-3m", "share_of_atoms": 0.389, "formation_energy_eV_per_atom": -0.295, "structure_is_from": "Alexandria"}, {"formula": "Tc3Ni", "space_group": "P6_3/mmc", "share_of_atoms": 0.333, "formation_energy_eV_per_atom": -0.118, "structure_is_from": "the Materials Project"}, {"formula": "UNi4", "space_group": "C2/m", "share_of_atoms": 0.278, "formation_energy_eV_per_atom": -0.24, "structure_is_by_analogy": true}], "energy_above_that_mixture_meV_per_atom": -12}, "notes_on_the_results": {"notes": ["The formation energy is relative to α-U, hcp Tc and ferromagnetic fcc Ni.", "The relaxed crystal is itself among the listed phases, one from Alexandria.", "Technetium and uranium have no stable isotopes, so this crystal is radioactive.", "No lower state came from starting with parallel or opposed spins."]}, "run_times": {"relaxation_and_ground_state": ["The learned potential PET-OMat, first guess at the structure, which DFT may not use (4 atoms): 13 s on 4 vCPUs (AMD EPYC).", "r²SCAN single point, 16 runs: from 6 s (4 atoms, 588 k-points, light settings) to 37 s (8 atoms, 300 k-points, spin-polarised, light settings) on 4 vCPUs (Intel Xeon), summing to 5.2 min.", "r²SCAN relaxation (4 atoms, 640 k-points, 5 steps): 35 s on 4 vCPUs (Intel Xeon).", "r²SCAN relaxation (4 atoms, 3,564 k-points, 5 steps): 42 s on 16 vCPUs (Intel Xeon).", "r²SCAN single point with band energies (4 atoms, 768 k-points, bands at 322 k-points): 15 s on 4 vCPUs (Intel Xeon).", "r²SCAN single point with density of states (4 atoms, 2,662 k-points): 28 s on 4 vCPUs (Intel Xeon).", "r²SCAN+SOC single point with density of states (4 atoms, 2,662 k-points): 27 s on 16 vCPUs (Intel Xeon).", "Together these used 45 vCPU-minutes."]}}